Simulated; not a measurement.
{"formula": "MgCoAs2O7", "space_group": "P2_1/c", "property": "electric field gradients and quadrupole couplings", "method": {"name": "r²SCAN+U (U = 2.3 eV on Co)", "program": "dft", "known_error": "In our tests on 74 crystals, none a known magnet or with a U, 83 quadrupole couplings lay typically 10% from the measured ones, but small ones can be far off, and in four salts with nearly degenerate d orbitals Fe's Mössbauer splittings were mostly 1.6 to 3 times too large."}, "notes": ["The gradients are for atoms at rest. Vzz is the tensor's principal value of largest size. A coupling is the size of eQVzz/h, for the isotope's tabulated quadrupole moment Q (Stone, IAEA, INDC(NDS)-0833, 2021). A site's number counts its element's sites in the structure's order.", "The gradients are those of the magnetic state, whose order, uneven filling of the orbitals or slight distortion can give a site a gradient or an asymmetry that the structure's symmetry forbids. Where it makes a site's atoms differ, the largest is given. An NQR line leaves out the hyperfine field of that order, which would split it.", "The remaining notes are on the crystal's structure and ground state.", "In our tests on oxides, the gap in r²SCAN with a U missed measured ones by 0.5 eV on average, and was about as often too wide as too narrow.", "r²SCAN+U can choose the wrong magnetic order, or give one to a crystal that really has none."], "caution": "The crystal's structure or ground state is in some doubt; see the notes after the results.", "structure": {"cell": {"a": 7.208, "b": 8.527, "c": 9.572, "beta": 114.73}, "sites": [["Mg", "4e", 0.2319, 0.0691, 0.1132], ["Co", "4e", 0.3065, 0.0573, 0.6722], ["As", "4e", 0.0458, 0.736, 0.7319], ["As", "4e", 0.4774, 0.7289, 0.0365], ["O", "4e", 0.0169, 0.5921, 0.6059], ["O", "4e", 0.1471, 0.2446, 0.7139], ["O", "4e", 0.0992, 0.5925, 0.1776], ["O", "4e", 0.2426, 0.6663, 0.901], ["O", "4e", 0.3642, 0.2414, 0.551], ["O", "4e", 0.4501, 0.5998, 0.6118], ["O", "4e", 0.4763, 0.0796, 0.3394]], "relaxed_in": "r²SCAN+U (U = 2.3 eV on Co)", "starting_structure": "a calculated one from the Materials Project"}, "values": {"sites": {"Mg": {"Vzz_1e21_V_per_m2": -0.85, "asymmetry": 0.6, "isotope": "25Mg", "quadrupole_coupling_size_MHz": 4.08, "highest_NQR_line_MHz": 1.15}, "Co": {"Vzz_1e21_V_per_m2": -8.43, "asymmetry": 0.68, "isotope": "59Co", "quadrupole_coupling_size_MHz": 85.6, "highest_NQR_line_MHz": 17.5}, "As1": {"Vzz_1e21_V_per_m2": 13.9, "asymmetry": 0.11, "Vzz_axis": "towards a neighbouring O", "isotope": "75As", "quadrupole_coupling_size_MHz": 104, "highest_NQR_line_MHz": 52.3}, "As2": {"Vzz_1e21_V_per_m2": 12.0, "asymmetry": 0.11, "Vzz_axis": "towards a neighbouring O", "isotope": "75As", "quadrupole_coupling_size_MHz": 89.9, "highest_NQR_line_MHz": 45.1}, "O1": {"Vzz_1e21_V_per_m2": 13.4, "asymmetry": 0.34, "isotope": "17O", "quadrupole_coupling_size_MHz": 8.3, "highest_NQR_line_MHz": 2.44}, "O2": {"Vzz_1e21_V_per_m2": 13.4, "asymmetry": 0.29, "isotope": "17O", "quadrupole_coupling_size_MHz": 8.32, "highest_NQR_line_MHz": 2.46}, "O3": {"Vzz_1e21_V_per_m2": 14.9, "asymmetry": 0.28, "isotope": "17O", "quadrupole_coupling_size_MHz": 9.21, "highest_NQR_line_MHz": 2.72}, "O4": {"Vzz_1e21_V_per_m2": 15.2, "asymmetry": 0.52, "isotope": "17O", "quadrupole_coupling_size_MHz": 9.42, "highest_NQR_line_MHz": 2.7}, "O5": {"Vzz_1e21_V_per_m2": 13.6, "asymmetry": 0.28, "isotope": "17O", "quadrupole_coupling_size_MHz": 8.42, "highest_NQR_line_MHz": 2.49}, "O6": {"Vzz_1e21_V_per_m2": 13.3, "asymmetry": 0.45, "isotope": "17O", "quadrupole_coupling_size_MHz": 8.21, "highest_NQR_line_MHz": 2.37}, "O7": {"Vzz_1e21_V_per_m2": 13.7, "asymmetry": 0.27, "isotope": "17O", "quadrupole_coupling_size_MHz": 8.49, "highest_NQR_line_MHz": 2.51}}}, "ground_state": {"method": "r²SCAN+U", "program": "dft", "energy_above_hull_meV_per_atom": 4, "magnetic_order": "antiferromagnetic"}, "notes_on_the_results": {"notes": ["By Löwdin's projections, As1's p orbital along the axis of Vzz holds 0.66 electrons, and the two across it 0.66 each on average; As2's p orbital along the axis of Vzz holds 0.65 electrons, and the two across it 0.66 each on average. These counts move charge from anions to cations, so they compare only between sites with like neighbours, and to about 0.03 electron. In our tests an imbalance of under 0.2 electron followed the gradient poorly.", "The remaining notes are on the crystal's structure and ground state.", "The crystal's relaxation moved far from the starting structure.", "The electrons with a U may settle in several states, and this is the lowest that a search found in this cell."]}, "run_times": {"this_property": ["r²SCAN+U single point with electric field gradients (44 atoms, 72 k-points, spin-polarised): 2.9 min on 16 vCPUs (AMD EPYC).", "r²SCAN+U single point (44 atoms, 72 k-points, spin-polarised): 3.4 min on 16 vCPUs (AMD EPYC).", "Together these used 1.7 vCPU-hours."]}}